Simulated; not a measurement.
{"title": "SiH₃(g) + H* → SiH₄(g), at a surface Si atom on H-covered Si(110)", "sort": "abstraction by a radical", "process": "epitaxy on Si from the vapour, or its doping, pretreatment or contamination", "equation": "SiH₃(g) + H* → SiH₄(g)", "surface": "H-covered Si(110): unreconstructed. Each dangling bond bears H. The site is a surface Si atom. In the equation, * marks a group on the surface.", "molecules": ["the silyl radical"], "series": [{"series": "abstraction by a radical, as the reaction changes (crystal: Si; face: (110); cover of the other sites: H; at a surface Si atom)", "what_changes": "the reaction", "here": "SiH₃(g) + H* → SiH₄(g)"}, {"series": "abstraction by a radical, as the face changes (reaction: SiH₃(g) + H* → SiH₄(g); crystal: Si; cover of the other sites: H)", "what_changes": "the face", "here": "(110), at a surface Si atom"}, {"series": "abstraction by a radical, as the crystal changes (reaction: SiH₃(g) + H* → SiH₄(g); face: (110); cover of the other sites: H)", "what_changes": "the crystal", "here": "Si, at a surface Si atom"}], "method": {"slab": "The slab has 5 atomic layers, and was built at the bulk's r²SCAN+rVV10 lattice constants. Its lowest layer is held, as is the underside's ending of H. The top's reconstruction and cover were chosen, and weren't tested against others. For this record DFT relaxed all but the 24 held atoms of the slab's 84 (Si₆₀H₂₄), in a periodic cell of 11.53 by 10.87 Å at 90° (1.25 nm²) that is 27.5 Å high.", "dft": "Plane-wave PAW DFT in our DFT code, with a cutoff of 510 eV (around which the plane waves fade out), a 2×2 mesh of k-points shifted from Γ by 0.5 and 0.5 of a step, Gaussian smearing of 0.02 eV and a dipole correction. Each gas is one molecule in a box, at the same cutoff. Structures were converged on r²SCAN+rVV10's own forces, to 0.03 eV/Å unless a doubt says otherwise, by our optimiser, in which a learned potential only chooses the next point. Each energy is then a single point with a search for lower electronic states, magnetic ones included. The values in HSE06-D3(BJ), rev-vdW-DF2 and RPBE are such single points on r²SCAN+rVV10's structures, and not those methods' own minima or saddles. RPBE has no dispersion term, so can put a state that dispersion binds, as it does a large adsorbed molecule, far too high.", "search": "Paths were searched with the potential PET-MAD (PET-MAD-S 1.6, learned from r²SCAN without spin), with D3(BJ) added. From 1 choice of reacting atoms it relaxed 293 poses with the bonds half made, tried to climb from 13 of them to saddles, and drove the bonds from 30 other starts, and found 30 paths, repeats included. One of the lowest paths was then tried in DFT. A lower path, or another reaction altogether, may exist. Any barrier between the gas and the path's start wasn't searched for in DFT.", "clusters": "A value “on a cluster” is the slab's in HSE06-D3(BJ), plus the named method's less HSE06-D3(BJ)'s on H17Si7, which is cut from each structure around the reacting atoms, with H on its 10 cut bonds. A gas is its own cluster. Those runs are our DFT code's, all-electron and scalar-relativistic, with the functionals in x2c-TZVPPall with added diffuse functions, and with no counterpoise correction. CCSD(T) is on restricted Hartree–Fock orbitals, with a frozen core and frozen natural orbitals, in x2c-TZVPPall, and MP2 adds the step to x2c-QZVPPall with diffuse functions, without extrapolating. Whatever the cluster leaves out, such as most of a molecule's binding by dispersion, stays the hybrid's. As a test of the cut, the change from r²SCAN+rVV10 to HSE06-D3(BJ) in the reaction energy differs by 0.04 eV between cluster and slab, or 8% of that value.", "zero_point_terms": "They are harmonic, from the vibrations of 11 atoms at and around the reacting bonds, with all the others held. Each is for r²SCAN+rVV10's own states, and needn't suit a method whose value is between others.", "warnings": "The optimiser's points go through the program's interface for dynamics, which can warn of a trajectory's energy whenever the search jumps to an unrelated structure. A real change of electronic state at a given structure shows against its single point, and is then listed as a doubt."}, "known_errors": ["This sort of step missed our check against measurements. Against 3 measured activation energies for an H atom to take hydrogen from silicon or diamond, with zero-point terms added and the lowest of our mechanisms for each, r²SCAN+rVV10 was off by 0.15 eV on average (131% of their mean size), and too low in each. Most of that error is diamond's, as silicon has almost no barrier.", "In 94 random steps of this kind, a second search with two to four times the tries found a path more than 0.1 eV lower, or one with no barrier, in 6, where barriers averaged 1.0 eV. Six slower ones hadn't ended, and neither search can find a mechanism that wasn't among its routes.", "On our structures, mostly of non-metals, VASP's single points repeated 133 of r²SCAN+rVV10's barriers to 0.008 eV on average (1% of their mean size), and 159 reaction energies to 0.012 eV (1%). A finer k-mesh moved such values by under 0.01 eV on average (under 1%), and by 0.17 eV at most.", "Energies are electronic ones, extrapolated to no smearing, with no zero-point, thermal or entropy terms and no spin–orbit coupling. They hold for this slab and coverage, and the slab's size wasn't varied for this case."], "doubts": ["Some of these results are doubtful; see the notes after them."], "reacting_bonds": {"site_and_mechanism": "the radical bonds to the H atom", "bonds_to_form": ["Si85–H83"], "bonds_to_break": ["Si5–H83"]}, "outcome": "No barrier was found along this path. DFT followed it downhill to the reacted state. It starts 0.10 eV below the reactants apart, with the gas's nearest atom 3.2 Å from one of the surface's. The gas can also stay whole, as the adsorbed complex, and the barrier from that is unknown. The path's largest rise is from the path's end to the products apart.", "values": [{"quantity": "barrier from the path's start to its end", "definition": "No saddle was found, in r²SCAN+rVV10. The other methods didn't test that.", "eV": {"r²SCAN+rVV10": 0.0}}, {"quantity": "largest rise", "definition": "Each method's own largest rise from one state to a later one, between the reactants and the products, among the states that it calculated, but for the adsorbed complex. In r²SCAN+rVV10 it's from the path's end to the products apart.", "eV": {"r²SCAN+rVV10": 0.14, "CCSD(T) on a cluster": 0.19, "HSE06-D3(BJ)": 0.23, "rev-vdW-DF2": 0.16, "RPBE": 0.0, "ωB97M-V on a cluster": 0.2}, "agreement": "The slab's 3 methods with dispersion span 0.09 eV, or 64% of r²SCAN+rVV10's value.", "zero_point_term_to_add_eV": {"r²SCAN+rVV10": -0.02}}, {"quantity": "adsorption energy", "definition": "The energy of the adsorbed complex less that of the reactants apart. It's negative where the gas binds, before it reacts. Only places near the reacting sites were searched.", "eV": {"r²SCAN+rVV10": -0.28, "CCSD(T) on a cluster": -0.1, "HSE06-D3(BJ)": -0.34, "rev-vdW-DF2": -0.34, "RPBE": 0.05, "ωB97M-V on a cluster": -0.18}, "agreement": "The slab's 3 methods with dispersion agree on the sign, and span 0.06 eV, or 21% of r²SCAN+rVV10's value. RPBE, without dispersion, has the opposite sign to r²SCAN+rVV10.", "zero_point_term_to_add_eV": {"r²SCAN+rVV10": 0.07}}, {"quantity": "reaction energy", "definition": "The energy of the products apart less that of the reactants apart. It's negative where the step releases energy. The surface after was relaxed from this path's end, and may not be in its lowest form.", "eV": {"r²SCAN+rVV10": -0.51, "CCSD(T) on a cluster": -0.55, "HSE06-D3(BJ)": -0.55, "rev-vdW-DF2": -0.54, "RPBE": -0.55, "ωB97M-V on a cluster": -0.56}, "agreement": "The slab's 3 methods with dispersion agree on the sign, and span 0.04 eV, or 8% of r²SCAN+rVV10's value. RPBE, without dispersion, has the same sign as r²SCAN+rVV10.", "zero_point_term_to_add_eV": {"r²SCAN+rVV10": 0.06}}, {"quantity": "reaction energy before anything leaves", "definition": "The energy of the path's end less that of the reactants apart.", "eV": {"r²SCAN+rVV10": -0.65, "CCSD(T) on a cluster": -0.74, "HSE06-D3(BJ)": -0.78, "rev-vdW-DF2": -0.7, "RPBE": -0.45, "ωB97M-V on a cluster": -0.76}, "agreement": "The slab's 3 methods with dispersion agree on the sign, and span 0.13 eV, or 20% of r²SCAN+rVV10's value. RPBE, without dispersion, has the same sign as r²SCAN+rVV10.", "zero_point_term_to_add_eV": {"r²SCAN+rVV10": 0.08}}, {"quantity": "desorption energy of what leaves", "definition": "The energy of the products apart less that of the path's end. It includes the surface's relaxation afterwards, and no barrier to it was searched for.", "eV": {"r²SCAN+rVV10": 0.14, "CCSD(T) on a cluster": 0.19, "HSE06-D3(BJ)": 0.23, "rev-vdW-DF2": 0.16, "RPBE": -0.1, "ωB97M-V on a cluster": 0.2}, "agreement": "The slab's 3 methods with dispersion agree on the sign, and span 0.09 eV, or 64% of r²SCAN+rVV10's value. RPBE, without dispersion, has the opposite sign to r²SCAN+rVV10.", "zero_point_term_to_add_eV": {"r²SCAN+rVV10": -0.02}}], "states": {"about": "All of these are r²SCAN+rVV10's, unless a key names another method. An atom's number is its place in the cell, and a bonded neighbour is any atom within about 1.3 times the sum of the covalent radii, which at a saddle can be a mere contact. Energies count from the surface before the step, with any arriving gas far away. Stiff vibrations are the harmonic ones above 1300 cm⁻¹, of the atoms around the reacting bonds alone. Bader's charges are left out where their basins were doubtful, and on a slab with covalent bonds between like atoms, where their signs can mislead. Löwdin's are on another scale, and are too positive by the electrons that their orbitals miss, as their mean shows. Atoms' moments are Hirshfeld's. A slab's gap and edges are those of the whole thin slab at its k-points, surface states and underside included, so they aren't the material's own. Those points omit Γ, so they can overstate even the slab's gap, and serve only to compare states. Where a molecule has no bound empty level, its LUMO is a state of its box. The dipole is the whole cell's, and is positive where its positive end is on top.", "in_order": [{"state": "the surface before the step", "is": "a minimum", "lengths_Å": {"Si5–H83": 1.5}, "stiff_vibrations_per_cm": [2146, 2147, 2152], "bonded_neighbours_Å": {"Si5": "H83 1.50, Si2 2.34, Si3 2.34, Si17 2.35", "H83": "Si5 1.50"}, "loewdin_charges_e": {"Si5": 0.14, "H83": -0.05, "mean of all atoms": 0.04}, "gap_eV": {"r²SCAN+rVV10": 2.07, "HSE06-D3(BJ)": 2.5}, "band_edges_from_the_vacuum_eV": {"r²SCAN+rVV10": {"highest_filled": -5.29, "lowest_empty": -3.23}, "HSE06-D3(BJ)": {"highest_filled": -5.52, "lowest_empty": -3.02}}, "dipole_e_Å": 0.0}, {"state": "the arriving gas", "is": "a molecule of SiH₃", "stiff_vibrations_per_cm": [2203, 2240, 2241], "bonded_neighbours_Å": {"Si85": "H88 1.48, H86 1.48, H87 1.48"}, "loewdin_charges_e": {"Si85": 0.39, "mean of all atoms": 0.05}, "moments_muB": {"molecule": 1.0, "Si85": 0.86}, "homo_lumo_gap_eV": {"r²SCAN+rVV10": 2.72, "HSE06-D3(BJ)": 3.07}}, {"state": "the adsorbed complex", "is": "a minimum off the path, the lowest that was found with the gas whole, which may lie at another site", "energy_eV": -0.28, "lengths_Å": {"Si85–Si3": 2.53, "Si85–Si5": 3.34}, "stiff_vibrations_per_cm": [2037, 2141, 2150, 2183, 2204, 2219], "bonded_neighbours_Å": {"Si3": "H74 1.51, Si6 2.36, Si5 2.36, Si85 2.53, Si15 2.53", "Si5": "H83 1.50, Si2 2.33, Si17 2.35, Si3 2.36", "Si85": "H86 1.48, H87 1.49, H88 1.49, Si3 2.53"}, "loewdin_charges_e": {"Si3": 0.07, "Si5": 0.15, "Si85": 0.44, "mean of all atoms": 0.04}, "moments_muB": {"cell": 1.0, "Si85": 0.29, "Si15": 0.18}, "gap_eV": {"r²SCAN+rVV10": 0.74, "HSE06-D3(BJ)": 1.07}, "dipole_e_Å": -0.03, "other_bonds_since_the_reactants": "Si3–Si85 formed"}, {"state": "the path's start", "is": "no minimum, but the point from which DFT's free relaxation began, as the potential's search placed it", "energy_eV": -0.1, "lengths_Å": {"Si85–H83": 3.17, "Si5–H83": 1.5}}, {"state": "the path's end", "is": "a minimum", "energy_eV": -0.65, "lengths_Å": {"Si85–H83": 1.48, "Si5–H83": 3.12}, "stiff_vibrations_per_cm": [2150, 2152, 2202, 2228, 2233, 2235], "bonded_neighbours_Å": {"Si5": "Si3 2.33, Si2 2.33, Si17 2.33", "H83": "Si85 1.48", "Si85": "H88 1.48, H87 1.48, H86 1.48, H83 1.48"}, "loewdin_charges_e": {"Si5": 0.02, "H83": -0.09, "Si85": 0.54, "mean of all atoms": 0.04}, "moments_muB": {"cell": 1.0, "Si5": 0.56}, "gap_eV": {"r²SCAN+rVV10": 1.2, "HSE06-D3(BJ)": 1.53}, "dipole_e_Å": -0.01}, {"state": "the surface after the step", "is": "a minimum", "stiff_vibrations_per_cm": [2151, 2153], "bonded_neighbours_Å": {"Si5": "Si3 2.33, Si2 2.33, Si17 2.33"}, "loewdin_charges_e": {"Si5": 0.02, "mean of all atoms": 0.04}, "moments_muB": {"cell": 1.0, "Si5": 0.59}, "gap_eV": {"r²SCAN+rVV10": 1.21, "HSE06-D3(BJ)": 1.55}, "band_edges_from_the_vacuum_eV": {"r²SCAN+rVV10": {"highest_filled": -5.05, "lowest_empty": -3.84}, "HSE06-D3(BJ)": {"highest_filled": -5.25, "lowest_empty": -3.69}}, "dipole_e_Å": -0.01}, {"state": "the leaving gas", "is": "a molecule of SiH₄", "lengths_Å": {"Si85–H83": 1.48}, "stiff_vibrations_per_cm": [2239, 2242, 2243, 2244], "bonded_neighbours_Å": {"H83": "Si85 1.48", "Si85": "H88 1.48, H86 1.48, H83 1.48, H87 1.48"}, "loewdin_charges_e": {"H83": -0.08, "Si85": 0.56, "mean of all atoms": 0.05}, "homo_lumo_gap_eV": {"r²SCAN+rVV10": 8.81, "HSE06-D3(BJ)": 9.02}}]}, "structures": {"about": "Positions in Å of the reacting groups and the atoms that hold them, with the vacuum along +z. The slab is periodic in its plane, so two bonded atoms may be printed a cell apart. The minima and saddles are r²SCAN+rVV10's.", "the path's start": "Si2 3.85 1.37 14.88; Si3 7.69 1.37 14.88; Si5 5.77 2.71 14.88; Si17 5.77 4.08 12.97; H83 5.77 3.58 16.10; Si85 5.69 3.99 19.24; H86 5.42 5.20 20.05; H87 6.76 3.17 19.85; H88 4.46 3.20 19.04", "the path's end": "Si2 3.84 1.37 14.89; Si3 7.69 1.37 14.89; Si5 5.77 2.68 14.83; Si17 5.77 4.08 12.97; H83 5.74 4.49 17.37; Si85 5.66 5.44 18.51; H86 5.76 6.83 18.01; H87 6.78 5.17 19.45; H88 4.37 5.26 19.21"}, "notes_on_the_results": {"doubts": ["In the adsorbed complex the surface's own atoms have moments of 0.6 μB in all, which the surface before the step lacks. The values include that change."]}, "run_times": ["relaxations with the learned potential PET-MAD and D3(BJ) (84 atoms): 15 s on 8 vCPUs (Intel Xeon).", "search for the step's paths with the learned potential PET-MAD and D3(BJ), 2 runs (88 atoms): 429 to 707 s each on 16 vCPUs (AMD EPYC, Intel Xeon).", "r²SCAN+rVV10 relaxation in our DFT code, with the learned potential PET-MAD choosing the steps, 4 runs (83 to 88 atoms): 30 to 157 s each on 16 vCPUs (AMD EPYC, Intel Xeon).", "r²SCAN+rVV10 single point in our DFT code, with a search for lower electronic states, 6 runs (83 to 88 atoms): 48 to 470 s each on 16 vCPUs (AMD EPYC, Intel Xeon).", "r²SCAN+rVV10 relaxation of a molecule in our DFT code, with the learned potential PET-MAD choosing the steps, 3 runs (4 to 5 atoms): 20 to 89 s each on 8 vCPUs (AMD EPYC, Intel Xeon).", "r²SCAN+rVV10 single point of a molecule in our DFT code, with a search for lower electronic states, 3 runs (4 to 5 atoms): 18 to 99 s each on 8 vCPUs (AMD EPYC, Intel Xeon).", "r²SCAN+rVV10 search for saddles and their ends in our DFT code, with the learned potential PET-MAD choosing the steps, 2 runs (88 atoms): 839 to 2,469 s each on 16 vCPUs (AMD EPYC).", "search for the lowest product with the learned potential PET-MAD and D3(BJ) (88 atoms): 44 s on 16 vCPUs (AMD EPYC).", "rev-vdW-DF2 single point of a molecule in our DFT code, with a search for lower electronic states, 3 runs (4 to 5 atoms): 13 to 106 s each on 8 vCPUs (AMD EPYC, Intel Xeon).", "RPBE single point of a molecule in our DFT code, with a search for lower electronic states, 3 runs (4 to 5 atoms): 8 to 75 s each on 8 vCPUs (AMD EPYC, Intel Xeon).", "HSE06-D3(BJ) single point of a molecule in our DFT code, with a search for lower electronic states, 3 runs (4 to 5 atoms): 10 to 143 s each on 8 vCPUs (AMD EPYC, Intel Xeon).", "ωB97M-V single point of a molecule in our DFT code, with a search for lower electronic states, 2 runs (4 to 5 atoms): 64 to 121 s each on 8 vCPUs (AMD EPYC, Intel Xeon).", "rev-vdW-DF2 single point in our DFT code, with a search for lower electronic states, 2 runs (83 to 84 atoms): 33 to 64 s each on 16 vCPUs (AMD EPYC).", "RPBE single point in our DFT code, with a search for lower electronic states, 2 runs (83 to 84 atoms): 25 to 51 s each on 16 vCPUs (AMD EPYC).", "HSE06-D3(BJ) single point in our DFT code, with a search for lower electronic states, 2 runs (83 to 84 atoms): 13 to 15 s each on one H200.", "ωB97M-V single point in our DFT code, with a search for lower electronic states, 2 runs (83 to 84 atoms): 36 to 38 s each on one H200.", "r²SCAN+rVV10 force constants by finite differences in our DFT code, 5 runs (83 to 88 atoms): 230 to 2,647 s each on 16 vCPUs (AMD EPYC, Intel Xeon, Intel Xeon 6975P-C).", "r²SCAN+rVV10 force constants by finite differences in our DFT code, 3 runs (4 to 5 atoms): 81 to 585 s each on 8 vCPUs (AMD EPYC, Intel Xeon).", "rev-vdW-DF2 single points on 3 structures in our DFT code, with a search for lower electronic states (88 atoms): 393 s on 16 vCPUs (Intel Xeon).", "RPBE single points on 3 structures in our DFT code, with a search for lower electronic states (88 atoms): 417 s on 16 vCPUs (Intel Xeon).", "HSE06-D3(BJ) single points on 3 structures in our DFT code, with a search for lower electronic states (88 atoms): 1,497 s on 16 vCPUs (AMD EPYC).", "single points of a molecule or a capped cluster in HSE06-D3(BJ), ωB97M-V, r²SCAN+rVV10, in a triple-zeta basis, in our DFT code, 6 runs (4 to 24 atoms): 4 to 77 s each on 8 vCPUs (AMD EPYC).", "CCSD(T) of a molecule or a capped cluster in a triple-zeta basis, with MP2 in a quadruple-zeta one, in our DFT code, 4 runs (19 to 24 atoms): 163 to 844 s each on 16 vCPUs (AMD EPYC, AMD EPYC 9755, Intel Xeon).", "CCSD(T) of a molecule or a capped cluster in a triple-zeta basis, with MP2 in a quadruple-zeta one, in our DFT code, 2 runs (4 to 5 atoms): 4 to 12 s each on 8 vCPUs (AMD EPYC)."]}